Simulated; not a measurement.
{"formula": "Na4La3BiS8", "space_group": "R-3m", "property": "orbital make-up of the electronic states", "method": {"name": "r²SCAN+rVV10, with Löwdin's projections of the states", "program": "our DFT code", "known_error": "In our tests on 61 crystals, our DFT code and VASP agreed within 0.05 eV on a centre and 1 point on a share nine times in ten, but another choice of orbitals often changes a share by 10 to 60% of itself, and typically moves a centre by 0.1 eV, or by 0.3 for an early metal's d and 0.7 for a metal's p."}, "notes": ["Our DFT code projects the states on free atoms' orbitals, made orthogonal by Löwdin's method, and our own script averages over energy, so counts and shares are approximate.", "A shell's centre is the mean energy of the middle 80% of its filled states, over all its element's atoms, and its marks are the means around their 10% and 90% points. Its count includes its share of the bonds, so a formally empty shell has one too.", "Energies are from the valence-band top, and states are counted down to −12 eV, or −17 for La 5d, Bi 6s, Bi 6p and S 3p. A shell may have gaps between its marks, so its centre is a mean and needn't be a level. Weight in a distant band can pull a mark far out, and the centre too.", "The shares of the highest filled and the lowest empty state are means over any states that are degenerate with them. Those within 0.3 eV can differ, since a flatter band nearby can outweigh that state.", "The rest of the states lies in shells that aren't named, such as most elements' outer s, or in no orbital, as between the atoms. Most metals' empty p shells aren't projected on, so their neighbours' counts and shares take in part of that weight.", "The d shell of La is wide enough to take in part of the neighbours' states, so its weight in the filled states can be too high.", "The f shell of La is empty in the free atom, so its count is mixed in from other states, and its weight in the filled states depends much on the projection.", "r²SCAN puts the empty f levels of La too low, so their share of the lowest empty states can be too high.", "These states are calculated without spin–orbit coupling, which would split Bi 6p.", "The remaining notes are on the crystal's structure and ground state.", "Without spin–orbit coupling, the gap in r²SCAN+rVV10 of a compound of Pb, Bi or Po can be far wider than the real one, as it is in PbTe and Bi₂Te₃.", "With spin–orbit coupling a gap in r²SCAN+rVV10 is usually too narrow, so it needn't be nearer the real one than the gap without."], "values": {"filled_shells": {"La 5d": {"electrons_per_atom": 1.8, "centre_eV": null, "lower_mark_eV": null, "upper_mark_eV": -0.9}, "La 4f": {"electrons_per_atom": 0.2, "centre_eV": -0.92, "lower_mark_eV": -4.1, "upper_mark_eV": -0.4}, "Bi 6s": {"electrons_per_atom": 2.0, "centre_eV": -9.41, "lower_mark_eV": -12.3, "upper_mark_eV": -2.3}, "Bi 6p": {"electrons_per_atom": 2.1, "centre_eV": null, "lower_mark_eV": null, "upper_mark_eV": -2.4}, "S 3p": {"electrons_per_atom": 4.9, "centre_eV": -1.39, "lower_mark_eV": -2.8, "upper_mark_eV": -0.5}}, "shares_within_0.3_eV_of_the_valence_band_top_percent": {"S 3p": 77, "Bi 6s": 12, "La 5d": 7, "La 4f": 2, "the rest": 2}, "shares_within_0.3_eV_of_the_conduction_band_bottom_percent": {"La 5d": 53, "Bi 6p": 15, "S 3p": 9, "La 4f": 7, "the rest": 16}, "shares_of_the_highest_filled_state_percent": {"S 3p": 78, "Bi 6s": 13, "La 5d": 6, "La 4f": 2, "the rest": 1}, "shares_of_the_lowest_empty_state_percent": {"Bi 6p": 46, "La 4f": 15, "S 3p": 10, "the rest": 29}}, "structure": {"cell": {"a": 8.325, "c": 19.748}, "sites": [["Na", "3a", 0, 0, 0], ["Na", "9e", 0.5, 0, 0], ["La", "9d", 0.5, 0, 0.5], ["Bi", "3b", 0, 0, 0.5], ["S", "6c", 0, 0, 0.2465], ["S", "18h", 0.1643, 0.8357, 0.5799]], "relaxed_in": "r²SCAN+rVV10", "starting_structure": "a calculated one from the Alexandria database"}, "ground_state": {"method": "r²SCAN+rVV10", "program": "our DFT code", "energy_above_hull_meV_per_atom": 1, "magnetic_order": "none"}, "notes_on_the_results": {"notes": ["Part of La 5d lies far down, among the s bands, which pull its lower mark down to −11.2 eV, and can pull its centre too, which comes out at −2.91 eV, so neither is given as a value.", "Part of Bi 6p lies far down, among the s bands, which pull its lower mark down to −11.0 eV, and can pull its centre too, which comes out at −3.78 eV, so neither is given as a value."]}, "run_times": {"this_property": ["Our DFT code, r²SCAN+rVV10 single point with density of states (16 atoms, 4×4×4 k-mesh, 8×8×8 k-mesh for the density of states): 32 s on 16 vCPUs (Intel Xeon)."]}}